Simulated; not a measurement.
{"formula": "K2Mg2Si2O7", "space_group": "P-31m", "property": "elastic stiffness", "method": {"name": "r²SCAN, from the stresses under strains of about 1% with the atoms relaxed, at 0 K", "program": "dft", "known_error": "In our tests of r²SCAN on semiconductors and insulators without moments, the bulk modulus was typically 6% from the measured one (167 crystals), and the shear modulus 4%, mostly too high (57)."}, "notes": ["The constants are the independent ones, in Voigt's notation, with x along a and y in the plane of a and b.", "The first three moduli are a polycrystal's, as Hill's means of Reuss's and Voigt's bounds, and they give the sound speeds and the Debye temperature. The hydrostatic bulk modulus is a single crystal's, in the limit of zero pressure. The minimum conductivity is Cahill's estimate of what vibrations alone would carry in the same solid fully disordered, at high temperature, and isn't the crystal's.", "An elastically stable crystal can still have unstable vibrations.", "The remaining notes are on the crystal's structure and ground state.", "The gap in r²SCAN is typically 20 to 30% too narrow, by our tests."], "values": {"bulk_modulus_GPa": 122, "shear_modulus_GPa": 80.7, "young_modulus_GPa": 199, "poisson_ratio": 0.23, "elastically_stable": true, "elastic_constants_GPa": {"C11": 230, "C12": 69.9, "C13": 49.5, "C33": 309, "C44": 70.6, "C15": 17.2}, "density_g_per_cm3": 3.33, "hydrostatic_bulk_modulus_GPa": 122, "bulk_modulus_bounds_GPa": [122, 123], "shear_modulus_bounds_GPa": [77.3, 84.2], "universal_anisotropy_index": 0.46, "bulk_over_shear_modulus": 1.52, "young_moduli_along_x_y_z_GPa": [197, 197, 293], "linear_compressibilities_along_x_y_z_per_TPa": [2.96, 2.96, 2.28], "longitudinal_sound_speed_km_per_s": 8.32, "transverse_sound_speed_km_per_s": 4.93, "mean_sound_speed_km_per_s": 5.46, "debye_temperature_K": 723, "minimum_lattice_thermal_conductivity_W_per_m_K": 2.0}, "structure": {"cell": {"a": 5.08, "c": 6.591}, "sites": [["K", "2c", "1/3", "2/3", 0], ["Mg", "2d", "1/3", "2/3", 0.5], ["Si", "2e", 0, 0, 0.2574], ["O", "1a", 0, 0, 0], ["O", "6k", 0.3106, 0, 0.319]], "relaxed_in": "r²SCAN", "starting_structure": "a calculated one from the Materials Project"}, "ground_state": {"method": "r²SCAN", "program": "dft", "energy_above_hull_meV_per_atom": 12, "magnetic_order": "none"}, "run_times": {"this_property": ["r²SCAN relaxation in a fixed cell for the elastic constants, 4 runs (13 atoms, 150 k-points): from 9 s (4 steps) to 18 s (5 steps) on 16 vCPUs (AMD EPYC), summing to 49 s."]}}